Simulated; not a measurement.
{"formula": "C9H12N4O2S", "space_group": "C2/m", "property": "electric field gradients and quadrupole couplings", "method": {"name": "r²SCAN+rVV10", "program": "dft", "known_error": "In our tests on 74 crystals, 83 quadrupole couplings of various elements lay typically 10% from the measured ones, and within 25% four times in five, though small ones can be far off."}, "notes": ["The gradients are for atoms at rest. Vzz is the tensor's principal value of largest size. A coupling is the size of eQVzz/h, for the isotope's tabulated quadrupole moment Q (Stone, IAEA, INDC(NDS)-0833, 2021). A site's number counts its element's sites in the structure's order.", "Our tests had no ²H, and no ¹⁴N in a molecule. Where water or a CH₃, NH₃ or NH₄ group turns, a measured coupling is an average, and can be far smaller.", "The remaining notes are on the crystal's structure and ground state.", "In a crystal of molecules, the gap in r²SCAN+rVV10 was typically 35 to 45% narrower than by G₀W₀ in our tests."], "caution": "Some of these results are doubtful; see the notes after them.", "values": {"sites": {"C1": {"Vzz_1e21_V_per_m2": 5.2, "asymmetry": 0.06}, "C2": {"Vzz_1e21_V_per_m2": 0.86, "asymmetry": 0.21}, "C3": {"Vzz_1e21_V_per_m2": 3.81, "asymmetry": 0.6}, "C4": {"Vzz_1e21_V_per_m2": -2.09, "asymmetry": 0.9}, "C5": {"Vzz_1e21_V_per_m2": 2.04, "asymmetry": 0.07}, "C6": {"Vzz_1e21_V_per_m2": 1.84, "asymmetry": 0.91}, "C7": {"Vzz_1e21_V_per_m2": 4.24, "asymmetry": 0.46}, "C8": {"Vzz_1e21_V_per_m2": 2.41, "asymmetry": 0.97}, "C9": {"Vzz_1e21_V_per_m2": -1.03, "asymmetry": 0.97}, "H1": {"Vzz_1e21_V_per_m2": 2.75, "asymmetry": 0.1, "isotope": "2H", "quadrupole_coupling_size_MHz": 0.19, "highest_NQR_line_MHz": 0.147}, "H2": {"Vzz_1e21_V_per_m2": 2.84, "asymmetry": 0.05, "isotope": "2H", "quadrupole_coupling_size_MHz": 0.196, "highest_NQR_line_MHz": 0.15}, "H3": {"Vzz_1e21_V_per_m2": 2.81, "asymmetry": 0.08, "isotope": "2H", "quadrupole_coupling_size_MHz": 0.194, "highest_NQR_line_MHz": 0.149}, "H4": {"Vzz_1e21_V_per_m2": 2.51, "asymmetry": 0.25, "isotope": "2H", "quadrupole_coupling_size_MHz": 0.173, "highest_NQR_line_MHz": 0.141}, "H5": {"Vzz_1e21_V_per_m2": 2.67, "asymmetry": 0.03, "isotope": "2H", "quadrupole_coupling_size_MHz": 0.184, "highest_NQR_line_MHz": 0.14}, "H6": {"Vzz_1e21_V_per_m2": 2.9, "asymmetry": 0.19, "isotope": "2H", "quadrupole_coupling_size_MHz": 0.2, "highest_NQR_line_MHz": 0.16}, "H7": {"Vzz_1e21_V_per_m2": 2.73, "asymmetry": 0.03, "isotope": "2H", "quadrupole_coupling_size_MHz": 0.189, "highest_NQR_line_MHz": 0.143}, "H8": {"Vzz_1e21_V_per_m2": 2.64, "asymmetry": 0.1, "isotope": "2H", "quadrupole_coupling_size_MHz": 0.182, "highest_NQR_line_MHz": 0.141}, "H9": {"Vzz_1e21_V_per_m2": 2.84, "asymmetry": 0.03, "isotope": "2H", "quadrupole_coupling_size_MHz": 0.196, "highest_NQR_line_MHz": 0.149}, "O1": {"Vzz_1e21_V_per_m2": 16.0, "asymmetry": 0.58, "isotope": "17O", "quadrupole_coupling_size_MHz": 9.88, "highest_NQR_line_MHz": 2.8}, "O2": {"Vzz_1e21_V_per_m2": -14.0, "asymmetry": 0.17, "isotope": "17O", "quadrupole_coupling_size_MHz": 8.69, "highest_NQR_line_MHz": 2.59}, "N1": {"Vzz_1e21_V_per_m2": -7.39, "asymmetry": 0.22, "Vzz_axis": "at 59° to its shortest bond (to C)", "isotope": "14N", "quadrupole_coupling_size_MHz": 3.65, "highest_NQR_line_MHz": 2.94}, "N2": {"Vzz_1e21_V_per_m2": -6.38, "asymmetry": 0.68, "Vzz_axis": "along b", "isotope": "14N", "quadrupole_coupling_size_MHz": 3.16, "highest_NQR_line_MHz": 2.91}, "N3": {"Vzz_1e21_V_per_m2": -8.35, "asymmetry": 0.02, "Vzz_axis": "at 61° to its shortest bond (to C)", "isotope": "14N", "quadrupole_coupling_size_MHz": 4.12, "highest_NQR_line_MHz": 3.11}, "N4": {"Vzz_1e21_V_per_m2": -6.84, "asymmetry": 0.52, "Vzz_axis": "along b", "isotope": "14N", "quadrupole_coupling_size_MHz": 3.38, "highest_NQR_line_MHz": 2.98}, "S": {"Vzz_1e21_V_per_m2": 20.1, "asymmetry": 0.97, "isotope": "33S", "quadrupole_coupling_size_MHz": 33.7, "highest_NQR_line_MHz": 19.3}}}, "structure": {"cell": {"a": 17.511, "b": 6.443, "c": 10.937, "beta": 119.59}, "sites": [["C", "4i", 0.0642, 0, 0.3977], ["C", "4i", 0.0904, 0, 0.945], ["C", "4i", 0.188, 0, 0.0269], ["C", "4i", 0.2088, 0, 0.5853], ["C", "4i", 0.234, 0, 0.1729], ["C", "4i", 0.3181, 0, 0.0273], ["C", "4i", 0.3257, 0, 0.2405], ["C", "4i", 0.3429, 0, 0.8195], ["C", "4i", 0.3814, 0, 0.3962], ["H", "4i", -0.0015, 0, 0.3848], ["H", "4i", 0.063, 0, 1.0153], ["H", "4i", 0.2003, 0, 0.2336], ["H", "4i", 0.2179, 0, 0.7816], ["H", "4i", 0.3431, 0, 0.45], ["H", "4i", 0.4337, 0, 0.0264], ["H", "8j", 0.0667, 0.1367, 0.8771], ["H", "8j", 0.0749, 0.1389, 0.3511], ["H", "8j", 0.0758, 0.3642, 0.5717], ["O", "4i", 0.123, 0, 0.5473], ["O", "4i", 0.2375, 0, 0.5056], ["N", "4i", 0.2307, 0, 0.9529], ["N", "4i", 0.2548, 0, 0.7312], ["N", "4i", 0.3679, 0, 0.1668], ["N", "4i", 0.3671, 0, 0.9589], ["S", "4i", 0.4215, 0, 0.7752]], "relaxed_in": "r²SCAN+rVV10", "starting_structure": "a measured one from the Crystallography Open Database"}, "ground_state": {"method": "r²SCAN+rVV10", "program": "dft", "energy_above_hull_meV_per_atom": 173, "magnetic_order": "none"}, "notes_on_the_results": {"notes": ["By Löwdin's projections, N1's p orbital along the axis of Vzz holds 1.56 electrons, and the two across it 1.21 each on average; N3's p orbital along the axis of Vzz holds 1.60 electrons, and the two across it 1.17 each on average; N4's p orbital along the axis of Vzz holds 1.56 electrons, and the two across it 1.24 each on average. These counts move charge from anions to cations, so they compare only between sites with like neighbours, and to about 0.03 electron. In our tests such counts followed large changes of a gradient, but not always those of about 10%.", "Where the asymmetry is near 1, Vzz's sign and axis say little.", "The remaining notes are on the crystal's structure and ground state.", "Its volume ends 8% smaller than in the measured structure from which it began. The calculation leaves out thermal and zero-point expansion."]}, "run_times": {"this_property": ["r²SCAN+rVV10 single point with electric field gradients (56 atoms, 72 k-points): 18 s on 16 vCPUs (AMD EPYC).", "r²SCAN+rVV10 single point (56 atoms, 72 k-points): 23 s on 16 vCPUs (AMD EPYC).", "Together these used 11 vCPU-minutes."]}}